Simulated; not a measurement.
{"formula": "Cu2V2O7", "space_group": "C2/c", "property": "orbital make-up of the electronic states", "method": {"name": "r²SCAN+U (U = 3 eV on Cu and 1 eV on V), with Löwdin's projections of the states", "program": "our DFT code", "known_error": "In our tests on eleven compounds of Cr to Ni, VASP's U, which acts on other orbitals than our DFT code's, gave the d states 1 to 9 points more of the valence edge, in one made the lowest empty state another band's, and moved the d states' centre up by up to 0.4 eV and the anion's p down by up to 0.6 in the five where those were compared, while another choice of orbitals often changes a share by 10 to 60% of itself."}, "notes": ["Our DFT code projects the states on free atoms' orbitals, made orthogonal by Löwdin's method, and our own script averages over energy, so counts and shares are approximate.", "A shell's centre is the mean energy of the middle 80% of its filled states, over all its element's atoms, and its marks are the means around their 10% and 90% points. Its count includes its share of the bonds, so a formally empty shell has one too.", "What a shell has below the lowest energy that is counted, as in the 2s bands of N, O and F, is left out, so its count can be short.", "Energies are from the valence-band top, and states are counted down to −12 eV. A shell may have gaps between its marks, so its centre is a mean and needn't be a level. Weight in a distant band can pull a mark far out, and the centre too.", "The U lowers the filled states of the shell that it acts on and raises the empty ones, so these figures depend on its size.", "The shares of the highest filled and the lowest empty state are means over any states that are degenerate with them. Those within 0.3 eV can differ, since a flatter band nearby can outweigh that state.", "The rest of the states lies in shells that aren't named, such as most elements' outer s, or in no orbital, as between the atoms. Most metals' empty p shells aren't projected on, so their neighbours' counts and shares take in part of that weight.", "The remaining notes are on the crystal's structure and ground state.", "A crystal with this formula and space group has been made, but this one began from another, predicted structure, and needn't have the same arrangement of atoms.", "In our tests on ten oxides and oxychlorides of divalent Cu, the gap in r²SCAN with a U missed measured ones by 0.4 eV on average, and was from 1.0 too narrow to 0.4 too wide.", "r²SCAN+U can choose the wrong magnetic order, or give one to a crystal that really has none."], "caution": "The crystal's structure or ground state is in some doubt; see the notes after the results.", "structure": {"cell": {"a": 7.599, "b": 10.371, "c": 6.959, "beta": 105.42}, "sites": [["Cu", "8f", 0.2195, 0.0154, 0.0445], ["V", "8f", 0.2109, 0.244, 0.7035], ["O", "4e", 0, 0.7086, 0.25], ["O", "8f", 0.1354, 0.1774, 0.1232], ["O", "8f", 0.1839, 0.3499, 0.4853], ["O", "8f", 0.2084, 0.077, 0.7825]], "relaxed_in": "r²SCAN+U (U = 3 eV on Cu and 1 eV on V)", "starting_structure": "a calculated one from the Alexandria database"}, "values": {"filled_shells": {"Cu 3d": {"electrons_per_atom": 9.2, "centre_eV": -3.48, "lower_mark_eV": -5.6, "upper_mark_eV": -1.6}, "V 3d": {"electrons_per_atom": 2.9, "centre_eV": -3.84, "lower_mark_eV": -5.6, "upper_mark_eV": -1.5}, "O 2p": {"electrons_per_atom": 4.9, "centre_eV": -3.04, "lower_mark_eV": -5.4, "upper_mark_eV": -0.9}}, "shares_within_0.3_eV_of_the_valence_band_top_percent": {"O 2p": 66, "Cu 3d": 22, "V 3d": 7, "the rest": 4}, "shares_within_0.3_eV_of_the_conduction_band_bottom_percent": {"V 3d": 39, "Cu 3d": 37, "O 2p": 19, "the rest": 5}, "shares_of_the_highest_filled_state_percent": {"O 2p": 68, "Cu 3d": 21, "V 3d": 7, "the rest": 4}, "shares_of_the_lowest_empty_state_percent": {"V 3d": 46, "Cu 3d": 36, "O 2p": 14, "the rest": 4}}, "ground_state": {"method": "r²SCAN+U", "program": "our DFT code", "energy_above_hull_meV_per_atom": 64, "magnetic_order": "antiferromagnetic"}, "notes_on_the_results": {"notes": ["The remaining notes are on the crystal's structure and ground state.", "The crystal lies 64 meV per atom above another structure of this formula, a measured one (COD 9009357) in space group C2/c too but with its atoms arranged differently.", "The electrons with a U may settle in several states, and this is the lowest that a search found in this cell."]}, "run_times": {"this_property": ["Our DFT code, r²SCAN+U single point with density of states (22 atoms, 100 k-points, 900-point k-mesh for the density of states, spin-polarised): 3.1 min on 16 vCPUs (AMD EPYC)."]}}